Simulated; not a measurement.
{"formula": "BaLa2WO7", "space_group": "P2_1/c", "property": "elastic stiffness", "method": {"name": "r²SCAN, from the stresses under strains of about 1% with the atoms relaxed, at 0 K", "program": "dft", "known_error": "In our tests of r²SCAN on semiconductors and insulators without moments, the bulk modulus was typically 6% from the measured one (167 crystals), and the shear modulus 4%, mostly too high (57)."}, "notes": ["The constants are the independent ones, in Voigt's notation, with x along a and y in the plane of a and b.", "The first three moduli are a polycrystal's, as Hill's means of Reuss's and Voigt's bounds, and they give the sound speeds and the Debye temperature. The hydrostatic bulk modulus is a single crystal's, in the limit of zero pressure. The minimum conductivity is Cahill's estimate of what vibrations alone would carry in the same solid fully disordered, at high temperature, and isn't the crystal's.", "An elastically stable crystal can still have unstable vibrations.", "The values leave out spin–orbit coupling.", "The remaining notes are on the crystal's structure and ground state.", "In a wide-gap oxide of Ti, V, Nb, Ta, Mo or W, the gap in r²SCAN is typically 0 to 15% below the measured edge of absorption, by our tests."], "structure": {"cell": {"a": 8.906, "b": 5.84, "c": 12.882, "beta": 105.07}, "sites": [["Ba", "4e", 0.0177, 0.0173, 0.3654], ["La", "4e", 0.3042, 0.5127, 0.4162], ["La", "4e", 0.4332, 0.0176, 0.6319], ["W", "4e", 0.2182, 0.0264, 0.1616], ["O", "4e", 0.0045, 0.0262, 0.1572], ["O", "4e", 0.1932, 0.2383, 0.0418], ["O", "4e", 0.2051, 0.7306, 0.5692], ["O", "4e", 0.2423, 0.1891, 0.7479], ["O", "4e", 0.2649, 0.6458, 0.7927], ["O", "4e", 0.4425, 0.047, 0.1784], ["O", "4e", 0.4948, 0.2381, 0.4901]], "relaxed_in": "r²SCAN", "starting_structure": "a calculated one from the Materials Project"}, "values": {"bulk_modulus_GPa": 104, "shear_modulus_GPa": 53.5, "young_modulus_GPa": 137, "poisson_ratio": 0.28, "elastically_stable": true, "elastic_constants_GPa": {"C11": 138, "C12": 73.0, "C13": 78.3, "C22": 174, "C23": 69.3, "C33": 202, "C44": 48.6, "C55": 61.8, "C66": 66.3, "C15": -12.8, "C25": -4.2, "C35": -13.5, "C46": -2.3}, "density_g_per_cm3": 7.3, "hydrostatic_bulk_modulus_GPa": 102, "bulk_modulus_bounds_GPa": [102, 106], "shear_modulus_bounds_GPa": [52.1, 54.9], "universal_anisotropy_index": 0.31, "bulk_over_shear_modulus": 1.95, "young_moduli_along_x_y_z_GPa": [92.7, 131, 151], "linear_compressibilities_along_x_y_z_per_TPa": [4.52, 2.97, 2.29], "longitudinal_sound_speed_km_per_s": 4.9, "transverse_sound_speed_km_per_s": 2.71, "mean_sound_speed_km_per_s": 3.02, "debye_temperature_K": 367, "minimum_lattice_thermal_conductivity_W_per_m_K": 0.96}, "ground_state": {"method": "r²SCAN", "program": "dft", "energy_above_hull_meV_per_atom": 0, "magnetic_order": "none"}, "run_times": {"this_property": ["r²SCAN relaxation in a fixed cell for the elastic constants, 9 runs (44 atoms, 36 k-points): from 44 s (4 steps) to 2.0 min (6 steps) on 16 vCPUs (Intel Xeon), summing to 12 min."]}}